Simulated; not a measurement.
{"formula": "ZnC4N2S4O8F12", "space_group": "P2_1/c", "property": "spin–orbit splittings at the band edges", "method": {"name": "r²SCAN with spin–orbit coupling", "program": "dft", "known_error": "In our tests on 11 semiconductors with no atom heavier than tellurium, r²SCAN's split-off energies were typically 5% under the measured ones (in Carrier and Wei, arXiv:cond-mat/0403409), while its gaps are usually too narrow, and its spin splittings have had only one test against measurement (Sakano et al., arXiv:1205.3005)."}, "notes": ["The bands, and so the gap, were made self-consistent with spin–orbit coupling, with no atom moved.", "The crystal has an inversion, which with time reversal keeps every level twofold, so no band's spins are split.", "Coordinates of k are in the reciprocal axes of the conventional cell.", "The remaining notes are on the crystal's structure and ground state.", "The gap in r²SCAN+rVV10 is typically 20 to 30% too narrow, by our tests."], "caution": "The crystal's structure or ground state is in some doubt; see the notes after the results.", "values": {"r²SCAN_gap_without_the_coupling_eV": 6.43, "r²SCAN_gap_with_the_coupling_eV": 6.43, "valence_top_at": "near k = (0.5, 0, −0.33)", "conduction_bottom_at": "Γ", "valence_spin_splitting_meV": 0, "valence_spin_splitting_coefficient_α_eV_Å": 0, "conduction_spin_splitting_meV": 0, "conduction_spin_splitting_coefficient_α_eV_Å": 0}, "structure": {"cell": {"a": 11.306, "b": 5.009, "c": 15.969, "beta": 122.28}, "sites": [["Zn", "2a", 0, 0, 0], ["C", "4e", 0.1792, 0.0479, 0.7772], ["C", "4e", 0.3976, 0.0951, 0.5561], ["N", "4e", 0.2795, 0.0868, 0.6619], ["S", "4e", 0.14, 0.4973, 0.1494], ["S", "4e", 0.3096, 0.1989, 0.1033], ["O", "4e", 0.0182, 0.1706, 0.5862], ["O", "4e", 0.1128, 0.7176, 0.6326], ["O", "4e", 0.1817, 0.11, 0.0121], ["O", "4e", 0.4078, 0.0014, 0.1656], ["F", "4e", 0.0693, -0.0273, 0.7805], ["F", "4e", 0.2065, 0.1966, 0.3017], ["F", "4e", 0.2888, 0.6, 0.3386], ["F", "4e", 0.312, 0.595, 0.9967], ["F", "4e", 0.4306, 0.2438, 0.005], ["F", "4e", 0.5126, 0.511, 0.1306]], "relaxed_in": "r²SCAN+rVV10", "starting_structure": "a measured one from the Crystallography Open Database"}, "ground_state": {"method": "r²SCAN+rVV10", "program": "dft", "energy_above_hull_meV_per_atom": 233, "magnetic_order": "none"}, "notes_on_the_results": {"notes": ["Without the coupling, neither edge is a threefold level that lies clear of the other bands, so no split-off energy is given.", "The remaining notes are on the crystal's structure and ground state.", "The crystal's relaxation moved far from the starting structure.", "Its volume ends 8% smaller than in the measured structure from which it began. The calculation leaves out thermal and zero-point expansion."]}, "run_times": {"this_property": ["r²SCAN single point, 2 runs (62 atoms): 16 s (16 k-points) and 23 s (60 k-points) on 16 vCPUs (AMD EPYC).", "r²SCAN single point with band energies, 2 runs (62 atoms, 16 k-points): 21 s (bands at 18 k-points) and 47 s (bands at 44 k-points) on 16 vCPUs (AMD EPYC).", "r²SCAN+SOC single point with band energies (62 atoms, 16 k-points, with a search for the band edges over many further k-points): 1.9 min on 16 vCPUs (AMD EPYC).", "Together these used 58 vCPU-minutes."]}}